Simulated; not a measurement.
{"formula": "Ag3ReBr7", "space_group": "Cm", "property": "electric field gradients and quadrupole couplings", "method": {"name": "r²SCAN+rVV10", "program": "dft", "known_error": "In our tests on 74 crystals, none a known magnet or with a U, 83 quadrupole couplings lay typically 10% from the measured ones, but small ones can be far off, and in four salts with nearly degenerate d orbitals Fe's Mössbauer splittings were mostly 1.6 to 3 times too large."}, "notes": ["The gradients are for atoms at rest. Vzz is the tensor's principal value of largest size. A coupling is the size of eQVzz/h, for the isotope's tabulated quadrupole moment Q (Stone, IAEA, INDC(NDS)-0833, 2021). A site's number counts its element's sites in the structure's order. The gradients are calculated with harder PAW data than usual, which can change the gradients at elements other than Re by about a tenth.", "Spin–orbit coupling is left out, which can move the gradients at and beside Re. In our tests it moved some heavy elements' by next to nothing, and Bi's in Bi₂Se₃ by over half.", "The gradients are those of the magnetic state, whose order, uneven filling of the orbitals or slight distortion can give a site a gradient or an asymmetry that the structure's symmetry forbids. Where it makes a site's atoms differ, the largest is given. An NQR line leaves out the hyperfine field of that order, which would split it.", "The remaining notes are on the crystal's structure and ground state.", "A non-collinear magnetic order, of which none was calculated, may be lower.", "Without a U, the gap in r²SCAN+rVV10 of a compound with moments on an open d shell can be several times too narrow.", "With spin–orbit coupling a gap in r²SCAN+rVV10 is usually too narrow, so it needn't be nearer the real one than the gap without.", "The magnetic orders were compared without spin–orbit coupling, which is strong on Re, and can change which is lowest.", "r²SCAN+rVV10 can choose the wrong magnetic order, or give one to a crystal that really has none."], "caution": "Some of these results are doubtful; see the notes after them.", "structure": {"cell": {"a": 12.632, "b": 7.53, "c": 7.374, "beta": 117.53}, "sites": [["Ag", "2a", 0, 0, 0], ["Ag", "4b", 0.2424, 0.2001, 0.5349], ["Re", "2a", 0.6223, 0, 0.9697], ["Br", "2a", 0.5174, 0, 0.1764], ["Br", "2a", 0.7356, 0, 0.7502], ["Br", "2a", 1.0534, 0, 0.3848], ["Br", "4b", 0.26, 0.2587, 0.1731], ["Br", "4b", 0.4833, 0.2354, 0.7298]], "relaxed_in": "r²SCAN+rVV10", "starting_structure": "a calculated one from the Alexandria database"}, "values": {"sites": {"Ag1": {"Vzz_1e21_V_per_m2": -8.92, "asymmetry": 0.58}, "Ag2": {"Vzz_1e21_V_per_m2": -7.66, "asymmetry": 0.84}, "Re": {"Vzz_1e21_V_per_m2": 1.6, "asymmetry": 0.9, "Vzz_axis": "at 25° to its shortest bond (to Br)", "isotope": "187Re", "quadrupole_coupling_size_MHz": 75.3, "highest_NQR_line_MHz": 20.2}, "Br1": {"Vzz_1e21_V_per_m2": 35.6, "asymmetry": 0.03, "isotope": "79Br", "quadrupole_coupling_size_MHz": 266, "highest_NQR_line_MHz": 133}, "Br2": {"Vzz_1e21_V_per_m2": 24.3, "asymmetry": 0.48, "isotope": "79Br", "quadrupole_coupling_size_MHz": 181, "highest_NQR_line_MHz": 94.0}, "Br3": {"Vzz_1e21_V_per_m2": 18.6, "asymmetry": 0.42, "isotope": "79Br", "quadrupole_coupling_size_MHz": 139, "highest_NQR_line_MHz": 71.4}, "Br4": {"Vzz_1e21_V_per_m2": 31.6, "asymmetry": 0.33, "isotope": "79Br", "quadrupole_coupling_size_MHz": 236, "highest_NQR_line_MHz": 120}, "Br5": {"Vzz_1e21_V_per_m2": 26.4, "asymmetry": 0.46, "isotope": "79Br", "quadrupole_coupling_size_MHz": 197, "highest_NQR_line_MHz": 102}}}, "ground_state": {"method": "r²SCAN+rVV10", "program": "dft", "energy_above_hull_meV_per_atom": 55, "magnetic_order": "antiferromagnetic"}, "notes_on_the_results": {"notes": ["By Löwdin's projections, Re's d orbitals hold 5.45 electrons, and dxy + dx²−y² − (dxz + dyz)/2 − dz² is −0.01, with z along the axis of Vzz. These counts move charge from anions to cations, so they compare only between sites with like neighbours, and to about 0.03 electron. A positive imbalance makes Vzz more positive, but uneven p orbitals, which aren't counted, often outweigh it.", "Where the asymmetry is near 1, Vzz's sign and axis say little.", "The remaining notes are on the crystal's structure and ground state.", "The crystal's relaxation moved far from the starting structure.", "The crystal's strongest bonds, judged by their lengths, formed layers before its relaxation, and now form a three-dimensional network."]}, "run_times": {"this_property": ["r²SCAN+rVV10 single point with electric field gradients (22 atoms, 108 k-points, spin-polarised, 800 eV cutoff): 32 min on 16 vCPUs (Intel Xeon).", "r²SCAN+rVV10 single point (22 atoms, 108 k-points, spin-polarised): 4.2 min on 16 vCPUs (Intel Xeon).", "Together these used 9.6 vCPU-hours."]}}